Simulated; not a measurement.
{"formula": "Rb2Sb2Se3S", "space_group": "P1", "property": "point defect", "of": {"defect": "Rb vacancy", "site": ["Rb", "1a", 0.3137, 0.7146, 0.4805]}, "method": {"name": "DD-RSH-CAM supercell at one k-point, with the atoms held where r²SCAN+rVV10 left them after a search in PBEsol, and corrected for its size", "program": "VASP 6.6.1, with our DFT code for the band gap and the permittivities, and pydefect 0.10.1 for the correction"}, "notes": ["Only the nearest neighbours are listed, so longer bonds may be left out.", "The remaining notes are on the crystal's structure and ground state.", "The gap in r²SCAN+rVV10 is typically 20 to 30% too narrow, by our tests."], "caution": "Some of these results are doubtful; see the notes after them.", "structure": {"cell": {"a": 6.63, "b": 6.794, "c": 7.117, "alpha": 113.72, "beta": 106.92, "gamma": 93.58}, "sites": [["Rb", "1a", 0, 0, 0], ["Rb", "1a", 0.3137, 0.7146, 0.4805], ["Sb", "1a", 0.5668, 0.44, 0.9929], ["Sb", "1a", 0.7319, 0.2567, 0.4662], ["Se", "1a", 0.3674, 0.2346, 0.5242], ["Se", "1a", 0.8017, 0.6285, 0.4579], ["Se", "1a", 0.9313, 0.4637, 0.9297], ["S", "1a", 0.5105, 0.0928, 0.0101]], "relaxed_in": "r²SCAN+rVV10", "starting_structure": "a calculated one from the Open Quantum Materials Database"}, "values": {"host_band_gap_eV": 2.66, "stable_charges": null, "transition_levels": [{"charges": "+1/-1", "above_valence_band_eV": null, "below_conduction_band_eV": null}]}, "ground_state": {"method": "r²SCAN+rVV10", "program": "our DFT code", "energy_above_hull_meV_per_atom": 21, "magnetic_order": "none"}, "notes_on_the_results": {"notes": ["Charges from +1 to −1 were calculated, in a supercell of 48 atoms whose images lie 12.6 Å apart. There, at one mean-value k-point, away from Γ, VASP relaxed nine defect structures with PBEsol, and then, with r²SCAN+rVV10, the best at each charge that the defect held. A relaxation stops, often at its first step in the second functional, once it is predicted to gain under 4 meV more in the first or 8 meV in the second, and that gain is counted. One that runs out of steps may have up to 50 meV left. The size correction (after Kumagai and Oba) uses a static permittivity of 5 to 32 by axis. Of two sites it is on the one that is lowest at a charge of −1, by 0.06 eV in PBEsol. Its other charges were started only there, and on another site its levels may differ.", "VASP then ran DD-RSH-CAM on two of the defect's structures and on the perfect cell, with the atoms held. Those are the states that were stable in r²SCAN or might become so, and the hybrid hasn't tested any other charge. The valence-band top is the perfect cell's highest level, moved by r²SCAN's step from its k-point to the true top, and the gap of 2.7 eV is DD-RSH-CAM's by our DFT code. These values leave out spin–orbit coupling, which narrows the ground state's gap by 0.05 eV. DD-RSH-CAM's share of exact exchange falls from 100% at short range to 18% at long range, which is the inverse of the crystal's electronic permittivity, and is half way between at 0.4 Å.", "As the Fermi level rises through the gap, the defect's charge seems to go from +1 to −1. (+1/−1) isn't settled: at a charge of 0, the search for a trapped hole found only one that has at most a quarter of its orbital on any one atom, and whose depth this method can't give. Such a carrier can still be a small polaron that one atom shares with its neighbours. By r²SCAN or r²SCAN+rVV10, with the self-interaction taken out, most that we examined had over two thirds of their orbital on seven atoms. Whatever that state's energy, the charges +1 and −1 cross 0.96 eV above the valence-band top and 1.70 eV below the conduction-band bottom, so the acceptor level is at least that deep. The charge of +1 may not be stable at all, since the state at a charge of 0 may lie lower.", "Counting from the valence-band top, the study from r²SCAN+rVV10's energies, in HSE06's gap of 2.1 eV, has (+1/−1) unsettled at 0.55 eV. Not all of that study's levels are settled.", "At a charge of −1, its 5 nearest Se (at first 3.35 to 3.61 Å away) move by up to 0.1 Å outwards and 0.3 Å inwards, and its nearest S (at first 3.38 Å away) moves about 0.05 Å outwards. At a charge of +1, one Se atom nearby moves 1.4 Å, and then has 1 Se at 2.38 Å and 1 Sb at 2.63 Å."], "on_the_method": {"known_error": "This sort of defect wasn't checked systematically, but donors' levels deeper than 0.1 eV were 0.4 eV from measured ones on average, and anion vacancies' 0.2 eV."}}, "run_times": {"this_property": ["Our DFT code, r²SCAN DFPT permittivity and Born charges with their ground state (8 atoms, 4×4×4 k-mesh, further k-points of its own for the field's response): 71 s on 16 vCPUs (Intel Xeon).", "Our DFT code, RPA@r²SCAN dielectric matrix at one q-point with its ground state (8 atoms, 2 k-points, 1,146 empty bands, 150 eV screening cutoff): 22 s on 16 vCPUs (Intel Xeon).", "Our DFT code, DD-RSH-CAM single point (8 atoms, 48 k-points): 3.9 min on 16 vCPUs (Intel Xeon).", "Our DFT code, DD-RSH-CAM's screened stand-in single point with band energies (8 atoms, 48 k-points, bands at 3 k-points): 4.2 min on 16 vCPUs (Intel Xeon).", "Our DFT code, r²SCAN single point (8 atoms, 36 k-points): 9 s on 4 vCPUs (Intel Xeon).", "Our DFT code, r²SCAN single point (8 atoms, 150 k-points): 10 s on 16 vCPUs (Intel Xeon).", "Our DFT code, r²SCAN single point with band energies (8 atoms, 36 k-points, bands at 155 k-points): 17 s on 16 vCPUs (Intel Xeon).", "Our DFT code, r²SCAN single point with band energies, 4 runs (8 atoms): from 15 s (36 k-points, bands at 15 k-points) to 26 s (36 k-points, bands at 80 k-points) on 4 vCPUs (Intel Xeon), summing to 81 s.", "Our DFT code, HSE06 single point with band energies (8 atoms, 48 k-points, bands at 3 k-points): 3.4 min on 16 vCPUs (Intel Xeon).", "Our DFT code, r²SCAN DFPT Γ-point phonons, permittivity and Born charges with their ground state (8 atoms, 4×4×4 k-mesh, further k-points of its own for the field's response): 54 s on 16 vCPUs (AMD EPYC).", "pydefect, finite-size charge corrections, 18 runs: 1 to 3 s each on 4 vCPUs, summing to 35 s.", "Its runs, timed or not, include those on the perfect crystal, and the semilocal search for the defect's structures."]}}